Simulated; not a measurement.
{"title": "A matched pair for the selective deposition of Mo: MoCl₅, with aniline as the inhibitor, on Mo(110) and on fluorinated Al₂O₃", "precursor": "MoCl₅ [molybdenum pentachloride]", "inhibitor": "aniline", "co-reactant": "H₂ [hydrogen]", "series": ["Selective deposition: MoCl₅ [molybdenum pentachloride], after aniline, on two surfaces. The first is bare Mo(110), and the second is each member in turn"], "method": "Plane-wave PAW DFT, on periodic slabs. Learned potentials quenched any glass and proposed the poses and paths, and r²SCAN+rVV10 refined the lowest, so it gives the structures, bond lengths and charges. The other functionals' energies are single points on those structures, with hybrids only where the slab has a gap. A lower pose or path may exist, and only a few sorts of first reaction were searched. On a layer those were up to three sorts at what is left of the surface, and one attack on the inhibitor.", "known_errors": "Such calculations failed our test of whether they predict a measured selectivity. A kinetic rule, which we fixed beforehand, turned their energies into a call of growth on one surface, on the other, or with no selectivity. It was right for 22 of 50 published cases (44%), where always saying “no selectivity” is right for 25. Of the 25 selective cases it got 6 and had 3 backwards, and it called 9 of the other 25 selective. Where all the functionals agreed it was right for 19 of 38. On 24 further cases it got 11, as does that same guess. This tests the slabs, the energies and that rule together, and says nothing of any one energy's accuracy. The simpler comparisons of rates that are given here weren't tested themselves, and neither they nor the methods' agreement should be read as a forecast of whether or where a film grows. Each surface is one small, ideal patch, which is taken to stay as it is. A rate is that of the most reactive site that was found, however scarce, so a face with few such sites can seem as reactive as one with many. Steps, grain boundaries, dirt, later reactions, the precursor's decomposition in the gas and the growth of nuclei are left out, so a ratio of first steps' rates isn't a film's selectivity. This method's transition states missed our check against measurements: r²SCAN+rVV10 put 18 of 19, mostly of small molecules on silicon and metals, lower against the gas than experiments do, and was off by 0.38 eV on average (76% of their mean size, or 3.7 decades in a rate at 250 °C), and rev-vdW-DF2 by 0.30 eV (59%). A second check judged r²SCAN+rVV10's mean errors by pass marks that we fixed beforehand. Its measurements are mostly of small molecules, and its desorptions mostly of weakly bound ones, near 200 K. The 55 free-energy barriers to desorption from metals were 22% off, mostly too high, which passes, but is no better than guessing one value for all (rev-vdW-DF2 was 30% off, mostly too low, and misses). Without Au and Ag r²SCAN+rVV10's error is 32%, which would miss. The 31 on bare oxides and graphite were 18% off, which passes (rev-vdW-DF2 was 29% off, and misses). The 20 prefactors of desorption were 1.5 decades off, mostly too high, which only just passes, but is no better than guessing one value for all. The 16 free-energy barriers to a first reaction on metals were 26% off, mostly too low, which misses (rev-vdW-DF2 was 26% off, mostly too low, and misses). The 14 free-energy barriers to a layer's decomposition on metals were 51% off, mostly too high, which misses, and is no better than guessing one value for all (rev-vdW-DF2 was 50% off, and misses). The worst was four times too high, in a perfect layer that left its fragments no free site, and 3 more layers gave no value. The 10 chances that a precursor reacts at a collision were 4.2 decades off, too high in 8, which misses, and is no better than guessing one value for all (rev-vdW-DF2 was 4.0 decades off, too high in 8, and misses). About half of those references are our estimates from the dose that saturates a face, whereas the calculation is for its best site. The 12 chances that H₂ or CH₄ reacts at a collision with a metal were 1.6 decades off, too high in 12, which passes (rev-vdW-DF2 was 1.0 decades off, too high in 10, and passes). The 43 full layers' densities were 27% off, which misses. On metals the outcome was right for 42 of 43 molecules that react on heating, and 18 of 27 that leave whole, which misses. Another 5 of its slowest cases hadn't ended. No rate was checked for a precursor of Mo, Ru or Hf, on a native oxide, or for any precursor on a layer. The fluorinated Al₂O₃ slab isn't in its lowest form. The values here count from the slab as it was prepared, unless they say otherwise.", "definitions": "Energies are electronic ones, in eV, with no zero-point term. A binding energy, a top and a reaction energy count from the surface and the molecule apart, and are negative where they lie lower. A reaction's top is its highest saddle, or what stands in for one, and its products may lie higher still. Its barrier is that top above the whole molecule's bound state, as it's given. No barrier was searched between that state and the gas or a path's start, so the desorption barrier is taken as the binding's size. A reaction's values are those of the site where its path was followed, and its product may lie lower at another. A table of the fastest reaction's rates takes each method's own fastest at each temperature. But on a layer each reaction's way in from the gas was followed too, and gives the top where it's the harder step. A layer's loss counts from the intact layer, with any co-reactant apart. It's that of one of the better-held molecules, so a weaker one may go sooner, and the last ones later. A method that has no value for it is given r²SCAN+rVV10's in the fates. Those and the uptakes are a freshly dosed layer's, before any co-reactant. A star marks what is bound to the surface, and ·H a molecule or ligand that has taken up a hydrogen.", "rates": {"about": "Rates are by transition-state theory, from each named method's energies on r²SCAN+rVV10's structures, with a value for each temperature. The spread is the range of the methods' logarithms. rev-vdW-DF2 and optB88-vdW are close kin, so their agreement shows little. Gases are ideal, with their translation, rigid rotation, symmetry number and spin. Calculated vibrations are r²SCAN+rVV10's harmonic ones, of the whole molecule and of the surface's light atoms that it engages. A small imaginary one counts as real, and any under 50 cm⁻¹ is raised to that. Vibrations from the clean face are r²SCAN+rVV10's harmonic ones for the same sort of state without the inhibitor, so they leave out any entropy that crowding takes. Estimated vibrations come from a rule of ours, which turns a gas's rigid motions into soft vibrations and is fitted to calculated ones, so their prefactors are only typical ones. On 919 calculated states, most of them outside that fit, it misses the free energy's thermal part by 12% on average (about 13-fold in a rate at 280 °C), and by far more with bulky ligands, so it's shifted to match a like calculated state where there is one. Every site is taken to cover 0.2 nm², to match the calculated one, to ignore its neighbours and to trap each molecule that strikes it while it's empty. Desorption follows from that by detailed balance. “At once” marks a constant over kT/h, about 10¹³ s⁻¹, where this theory fails and no spread is given. A reaction's rate is how fast an unreacted site is converted for good, if that were its only reaction. A product can fall back until its by-product leaves, or until a further step uses it up, which is assumed to take a second. Only the time that a site spends unreacted is counted, so a rate can exceed that step's. A reaction with no barrier, whose product lies below the bound molecule, is taken straight from the gas, with no wait as that molecule, so its rate is an upper limit. A layer's group that leaves as a molecule counts as lost only once it's in the gas. An H atom that splits off an arriving molecule on a metal is assumed not to return. The rate includes the wait for a molecule, so it can't exceed the collisions, and methods that all reach that limit may still differ on the barrier. Tunnelling, other conformers and a weakly bound molecule's free gliding are left out, so the spread isn't the whole error. These are single steps on an ideal face, and not rates of growth.", "celsius": [250, 400, 550], "pressures_Pa": {"precursor": 10, "inhibitor": 100, "co-reactant": 100}}, "surfaces": {"Mo(110)": {"is": "bare Mo(110)", "work_function_eV": {"r²SCAN+rVV10": 4.74}}, "fluorinated Al₂O₃": {"is": "amorphous Al₂O₃ with 7.2 F per nm²", "note": "This is one patch of 1.1 nm² of one glass, whose sites differ from each other and from other patches'.", "slab's_band_edges_from_the_vacuum_eV": {"r²SCAN+rVV10": {"highest_filled": -8.38, "lowest_empty": -3.87}, "HSE06-D3(BJ)": {"highest_filled": -9.28, "lowest_empty": -3.71}}}}, "precursor_on_the_clean_surfaces": {"Mo(110)": {"doubts": ["Some of these results are doubtful; see the notes after them."], "whole_molecule": {"held_by": "4 bonds between its Mo and the face's Mo and 8 bonds between its Cl and the face's Mo", "shortest_distances_Å": {"its Mo to the face's Mo": 2.58, "its Cl to the face's Mo": 2.41}, "its_most_stretched_bond": "Mo–Cl, by 16%", "bader_charge_of_the_bound_molecule_e": -1.8, "binding_energy_eV": {"r²SCAN+rVV10": -6.78, "rev-vdW-DF2": -6.31, "optB88-vdW": -6.23, "spread": "0.55 eV (8%)"}, "vibrations": "calculated", "desorption": {"log10_prefactor_per_second_at_400_C": 17.4, "log10_rate_constant_per_second": {"r²SCAN+rVV10": [-46.6, -32.3, -23.3], "rev-vdW-DF2": [-42.0, -28.8, -20.4], "optB88-vdW": [-41.3, -28.2, -19.9], "spread": [5.3, 4.1, 3.4]}}}, "fastest_reaction_by_r²SCAN+rVV10_at_400_C": {"equation": "MoCl₅ → MoCl₄* + Cl*", "doubts": ["Some of these results are doubtful; see the notes after them."], "sort": "scission of its Mo–Cl bond", "bader_charge_of_the_gas's_atoms_at_its_end_e": -2.19, "reaction_energy_eV": {"r²SCAN+rVV10": -7.56, "rev-vdW-DF2": -6.98, "optB88-vdW": -6.85, "spread": "0.71 eV (9%)"}, "vibrations": "calculated", "notes_on_the_results": {"doubts": ["No barrier was found on the path to its product, so its rate is an upper limit."]}}, "notes_on_the_results": {"doubts": ["The search for poses also met a reacted state (MoCl₅ → MoCl₃* + Cl* + Cl*) at about -7.7 eV in r²SCAN+rVV10, below the bound molecule and every product on the surface that is given. No path to it is given, so the molecule may be held more firmly than these values and rates suggest."]}}, "fluorinated Al₂O₃": {"cell": "1.11 nm², 103 atoms before the gas, 1×1 k-points and 570 eV", "doubts": ["Some of these results are doubtful; see the notes after them."], "whole_molecule": {"held_by": "1 bond between its Mo and the face's O and 2 bonds between its Cl and the face's Al", "shortest_distances_Å": {"its Mo to the face's O": 1.79, "its Cl to the face's Al": 2.18}, "its_most_stretched_bond": "Mo–Cl, by 25%", "bader_charge_of_the_bound_molecule_e": -0.51, "binding_energy_eV": {"r²SCAN+rVV10": -1.61, "rev-vdW-DF2": -1.39, "optB88-vdW": -1.62, "HSE06-D3(BJ)": -1.8, "spread": "0.41 eV (25%)"}, "vibrations": "calculated", "desorption": {"log10_prefactor_per_second_at_400_C": 17.5, "log10_rate_constant_per_second": {"r²SCAN+rVV10": [3.3, 6.5, 8.5], "rev-vdW-DF2": [5.4, 8.1, 9.8], "optB88-vdW": [3.2, 6.4, 8.4], "HSE06-D3(BJ)": [1.5, 5.1, 7.3], "spread": [3.9, 3.0, 2.5]}}}, "fastest_reaction_by_r²SCAN+rVV10_at_400_C": {"equation": "F* + MoCl₅ → Cl* + MoFCl₄ (one of its paths)", "doubts": ["Some of these results are doubtful; see the notes after them."], "sort": "a swap of its Cl for the face's F", "lengths_at_its_top_Å": {"Mo–Cl, parting": 2.53, "Mo–F, forming": 1.84, "Cl–Al, forming": 2.35}, "desorption_barrier_of_the_by_product_eV": {"r²SCAN+rVV10": 0.77, "rev-vdW-DF2": 0.63, "optB88-vdW": 0.79, "HSE06-D3(BJ)": 0.86, "spread": "0.23 eV (30%)"}, "vibrations": "calculated", "log10_prefactor_per_second_at_400_C": 12.1, "notes_on_the_results": {"doubts": ["Another proposed path, which might be lower, came to nothing in DFT.", "Its saddle is very loose, or another motion's."]}}, "other_reactions": [{"equation": "MoCl₅ → MoCl₄* + Cl*", "doubts": ["Its top is the highest structure on the lowest way through all that DFT's search calculated, and may be no true saddle."], "r²SCAN+rVV10": {"reaction_energy_eV": -1.73}, "notes_on_the_results": {"doubts": ["At 400 °C its product mostly falls back."]}}, {"equation": "F* + MoCl₅ → Cl* + MoFCl₄ (one of its paths)", "notes_on_the_results": {"doubts": ["At 400 °C its product mostly falls back."]}}], "notes_on_the_results": {"doubts": ["The face has rearranged under the bound molecule, in that 2 of its Al–O and 1 of its Al–F bonds parted. The binding includes that, and no barrier to it was searched for.", "The bound molecule has a bond far longer than in the gas (Mo–Cl, by 25%), so it's only loosely called whole."]}}}, "inhibitor_on_the_clean_surfaces": {"Mo(110)": {"whole_molecule": {"held_by": "10 bonds between its C and the face's Mo and 1 bond between its N and the face's Mo", "shortest_distances_Å": {"its C to the face's Mo": 2.2, "its N to the face's Mo": 2.3}, "its_most_stretched_bond": "C–C, by 5%", "bader_charge_of_the_bound_molecule_e": -0.97, "binding_energy_eV": {"r²SCAN+rVV10": -3.47, "rev-vdW-DF2": -3.16, "optB88-vdW": -2.94, "spread": "0.53 eV (15%)"}, "vibrations": "calculated", "desorption": {"log10_prefactor_per_second_at_400_C": 18.8, "log10_rate_constant_per_second": {"r²SCAN+rVV10": [-14.3, -6.9, -2.2], "rev-vdW-DF2": [-11.3, -4.6, -0.3], "optB88-vdW": [-9.2, -2.9, 1.0], "spread": [5.1, 4.0, 3.2]}}}, "fastest_reaction_by_r²SCAN+rVV10_at_400_C": {"equation": "aniline → NHPh* + H*, by N–H scission", "doubts": ["Some of these results are doubtful; see the notes after them."], "sort": "scission of its N–H bond", "lengths_at_its_top_Å": {"N–H, parting": 1.4}, "bader_charge_of_the_gas's_atoms_at_its_end_e": -1.69, "reaction_energy_eV": {"r²SCAN+rVV10": -3.72, "rev-vdW-DF2": -3.34, "optB88-vdW": -3.16, "spread": "0.56 eV (15%)"}, "vibrations": "calculated", "log10_prefactor_per_second_at_400_C": 13.5, "notes_on_the_results": {"doubts": ["By r²SCAN+rVV10 at 400 °C its H could return within a second, so its rate holds only if that H is carried off.", "Its reaction energy is that of a lower form of the product, to which no way was calculated."]}}, "other_reactions": [{"equation": "aniline → C₆H₆N* + H*, by C–H scission", "r²SCAN+rVV10": {"reaction_energy_eV": -3.48}}]}, "fluorinated Al₂O₃": {"cell": "1.11 nm², 103 atoms before the gas, 1×1 k-points and 570 eV", "doubts": ["Some of these results are doubtful; see the notes after them."], "whole_molecule": {"held_by": "1 bond between its N and the face's Al", "shortest_distances_Å": {"its N to the face's Al": 2.03}, "its_most_stretched_bond": "N–C, by 5%", "bader_charge_of_the_bound_molecule_e": 0.07, "binding_energy_eV": {"r²SCAN+rVV10": -2.01, "rev-vdW-DF2": -1.87, "optB88-vdW": -2.09, "HSE06-D3(BJ)": -2.12, "ωB97M-V": -2.11, "spread": "0.25 eV (12%)"}, "vibrations": "calculated", "desorption": {"log10_prefactor_per_second_at_400_C": 18.0, "log10_rate_constant_per_second": {"r²SCAN+rVV10": [0.2, 4.2, 6.7], "rev-vdW-DF2": [1.5, 5.2, 7.5], "optB88-vdW": [-0.6, 3.6, 6.2], "HSE06-D3(BJ)": [-0.8, 3.4, 6.0], "ωB97M-V": [-0.8, 3.4, 6.1], "spread": [2.3, 1.8, 1.5]}}}, "fastest_reaction_by_r²SCAN+rVV10_at_400_C": {"equation": "F* + aniline → NHPh* + HF", "sort": "condensation of its N–H with the face's F", "lengths_at_its_top_Å": {"H–N, parting": 1.56, "H–F, forming": 1.01, "N–Al, forming": 1.87}, "reaction_energy_with_the_by_product_in_the_gas_eV": {"r²SCAN+rVV10": 0.68, "rev-vdW-DF2": 0.7, "optB88-vdW": 0.57, "HSE06-D3(BJ)": 0.45, "ωB97M-V": 0.55, "spread": "0.25 eV (37%)"}, "desorption_barrier_of_the_by_product_eV": {"r²SCAN+rVV10": 0.43, "rev-vdW-DF2": 0.36, "optB88-vdW": 0.4, "HSE06-D3(BJ)": 0.36, "ωB97M-V": 0.36, "spread": "0.07 eV (16%)"}, "vibrations": "calculated", "log10_prefactor_per_second_at_400_C": 13.0}, "other_reactions": [{"equation": "aniline → NHPh* + H*, by N–H scission", "r²SCAN+rVV10": {"reaction_energy_eV": -0.4}, "notes_on_the_results": {"doubts": ["At 400 °C its product mostly falls back."]}}], "notes_on_the_results": {"doubts": ["The face has rearranged under the bound molecule, in that 1 of its Al–F bonds parted. The binding includes that, and no barrier to it was searched for."]}}}, "inhibitor_layers": {"Mo(110)": {"form": "a layer of C₆H₆N from aniline, held by N–Mo and C–Mo bonds (aniline → C₆H₆N* + ½ H₂)", "molecules_in_the_cell": 4, "molecules_per_nm2": 2.6, "height_Å": 2.8, "bonds_to_the_face": {"N–Mo": {"for_each_molecule": 2.2, "mean_Å": 2.29}, "C–Mo": {"for_each_molecule": 9.5, "mean_Å": 2.43}}, "share_of_the_face_hidden_from_above": 0.93, "widest_opening_from_above_Å": 1.1, "widest_opening_with_one_missing_Å": 4.7, "energy_of_adding_the_first_eV": {"r²SCAN+rVV10": -3.3, "rev-vdW-DF2": -3.06, "optB88-vdW": -2.84, "spread": "0.46 eV (14%)"}, "loss_by_H₂": {"equation": "C₆H₆N* + H₂ → aniline + H*", "doubts": ["Some of these results are doubtful; see the notes after them."], "note": "In r²SCAN+rVV10 its top is crossed far faster than this, and the rate is set by the escape of what leaves.", "reaction_energy_with_the_by_product_adsorbed_eV": {"r²SCAN+rVV10": -0.27, "rev-vdW-DF2": -0.11, "optB88-vdW": -0.04, "spread": "0.23 eV (85%)"}, "reaction_energy_with_the_by_product_in_the_gas_eV": {"r²SCAN+rVV10": 2.42, "rev-vdW-DF2": 2.2, "optB88-vdW": 2.02, "spread": "0.40 eV (17%)"}, "the_same_with_the_product_settled_to_a_lower_form_which_the_rates_do_not_use_eV": {"r²SCAN+rVV10": 2.03, "rev-vdW-DF2": 1.83, "optB88-vdW": 1.66, "spread": "0.37 eV (18%)"}, "vibrations": "calculated", "notes_on_the_results": {"doubts": ["A stretch of its way has no located saddle, and a higher one may lie there.", "One of its bonds parts where no saddle was located, so its saddle is that of another stage.", "The layer is crowded, in that its weakest molecule gains 0.5 eV less than a lone one in r²SCAN+rVV10. Any one molecule's loss can relieve that, so a fast loss may only thin the layer."]}}}, "fluorinated Al₂O₃": {"form": "a layer of whole aniline molecules (aniline → aniline*)", "doubts": ["Some of these results are doubtful; see the notes after them."], "molecules_in_the_cell": 1, "molecules_per_nm2": 0.9, "height_Å": 1.7, "bonds_to_the_face": {"N–Al": {"for_each_molecule": 1.0, "mean_Å": 2.03}}, "share_of_the_face_hidden_from_above": 0.36, "widest_opening_from_above_Å": 7.4, "energy_of_adding_the_first_eV": {"r²SCAN+rVV10": -2.0, "rev-vdW-DF2": -1.87, "optB88-vdW": -2.1, "HSE06-D3(BJ)": -2.12, "ωB97M-V": -2.11, "spread": "0.25 eV (12%)"}, "notes_on_the_results": {"doubts": ["The layer that we call full hides 36% of the face, not counting the face's own groups, and has an opening 7.4 Å wide. One more molecule can be added, and only our criterion on its energy stops the layer there."]}}}, "precursor_on_a_full_layer": {"Mo(110)": {"cell": "1.54 nm², with 140 atoms in the slab and its layer, 2×2 k-points and a cutoff of 510 eV", "doubts": ["Some of these results are doubtful; see the notes after them."], "whole_molecule": {"held_by": "the charge that it has traded with the surface, with hydrogen bonding of its Cl to an inhibitor's H", "shortest_distances_Å": {"its Cl to an inhibitor's H": 2.27}, "height_of_its_Mo_above_the_undisturbed_layer's_highest_heavy_atom_Å": 3.3, "bader_charge_of_the_bound_molecule_e": -0.88, "binding_energy_eV": {"r²SCAN+rVV10": -2.32, "rev-vdW-DF2": -1.84, "optB88-vdW": -2.09, "spread": "0.48 eV (21%)"}, "vibrations": "estimated", "desorption": {"log10_prefactor_per_second_at_400_C": 16.8, "log10_rate_constant_per_second": {"r²SCAN+rVV10": [-4.1, 0.6, 3.5], "rev-vdW-DF2": [0.5, 4.1, 6.4], "optB88-vdW": [-2.0, 2.3, 4.9], "spread": [4.6, 3.5, 2.9]}}}, "fastest_reaction_by_r²SCAN+rVV10_at_400_C": {"equation": "[C₆H₅N]H* + MoCl₅ → [C₆H₅N]MoCl₄* + HCl, where the inhibitor's group is in square brackets", "sort": "an attack at the inhibitor's own N–H", "lengths_at_its_top_Å": {"N–H, parting": 1.53, "H–Cl, forming": 1.43, "Mo–N, forming": 1.88}, "reaction_energy_with_the_by_product_in_the_gas_eV": {"r²SCAN+rVV10": -0.73, "rev-vdW-DF2": -0.54, "optB88-vdW": -0.74, "spread": "0.20 eV (27%)"}, "desorption_barrier_of_the_by_product_eV": {"r²SCAN+rVV10": 0.6, "rev-vdW-DF2": 0.57, "optB88-vdW": 0.63, "spread": "0.06 eV (10%)"}, "vibrations": "estimated", "log10_prefactor_per_second_at_400_C": 12.0}, "note_on_the_rates": "They take the molecule to wait as the bound ion, whose coverage isn't known. An empty site's rate, which is an upper limit, has a log10 of 2.3 at 400 °C in r²SCAN+rVV10.", "notes_on_the_results": {"doubts": ["The bound precursor is partly or wholly an ion, with no bond to the face or the layer. Such ions repel, so this binding holds only for about one to a cell, and doesn't show that they would fill the sites. No hybrid checked that transfer of charge, which semilocal functionals tend to overstate."]}}, "fluorinated Al₂O₃": {"note": "These take the layer as given, though r²SCAN+rVV10 doesn't show it to stay at 250 or 400 or 550 °C.", "cell": "1.11 nm², with 117 atoms in the slab and its layer, 1×1 k-points and a cutoff of 570 eV", "doubts": ["Some of these results are doubtful; see the notes after them."], "not_searched": ["The clean face's reaction MoCl₅ → MoCl₄* + Cl* wasn't searched here."], "whole_molecule": {"held_by": "bonding of its Mo to the face's F and hydrogen bonding of its Cl to an inhibitor's H", "shortest_distances_Å": {"its Cl to an inhibitor's H": 2.47, "its Mo to the face's F": 2.2}, "height_of_its_Mo_above_the_undisturbed_layer's_highest_heavy_atom_Å": 0.5, "bader_charge_of_the_bound_molecule_e": -0.04, "binding_energy_eV": {"r²SCAN+rVV10": -1.06, "rev-vdW-DF2": -0.8, "optB88-vdW": -1.07, "HSE06-D3(BJ)": -1.13, "spread": "0.33 eV (31%)"}, "vibrations": "estimated", "desorption": {"log10_prefactor_per_second_at_400_C": 18.6, "log10_rate_constant_per_second": {"r²SCAN+rVV10": [9.2, 11.3, 12.6], "rev-vdW-DF2": [11.7, "at once", "at once"], "optB88-vdW": [9.1, 11.2, 12.6], "HSE06-D3(BJ)": [8.5, 10.8, 12.2], "spread": [3.2, null, null]}}}, "other_reactions": [{"equation": "[C₆H₇N]* + MoCl₅ → [C₆H₇N]·MoCl₅, where the inhibitor's group is in square brackets", "doubts": ["Some of these results are doubtful; see the notes after them."], "r²SCAN+rVV10": {"reaction_energy_with_the_by_product_in_the_gas_eV": 0.95}, "notes_on_the_results": {"doubts": ["Other bonds changed too, or an inhibitor was pushed up, and the energies include that."]}}], "notes_on_the_results": {"doubts": ["Other bonds changed too, or an inhibitor was pushed up, and the energies include that."]}}}, "precursor_on_a_layer_with_one_molecule_missing": {"Mo(110)": {"cell": "1.54 nm², with 127 atoms in the slab and its layer, 2×2 k-points and a cutoff of 510 eV", "not_searched": ["No further reaction was searched, since in the learned potential the precursor reacts freely with the face itself."], "whole_molecule": {"held_by": "bonding of its Mo to the face's Mo and bonding of its Cl to the face's Mo", "shortest_distances_Å": {"its Cl to the face's Mo": 2.48, "its Mo to the face's Mo": 2.53}, "height_of_its_Mo_above_the_undisturbed_layer's_highest_heavy_atom_Å": -0.2, "bader_charge_of_the_bound_molecule_e": -2.05, "binding_energy_eV": {"r²SCAN+rVV10": -6.45, "rev-vdW-DF2": -5.9, "optB88-vdW": -5.85, "spread": "0.60 eV (9%)"}, "vibrations": "estimated", "desorption": {"log10_prefactor_per_second_at_400_C": 18.1, "log10_rate_constant_per_second": {"r²SCAN+rVV10": [-42.8, -29.2, -20.6], "rev-vdW-DF2": [-37.5, -25.1, -17.2], "optB88-vdW": [-37.0, -24.7, -16.9], "spread": [5.8, 4.5, 3.7]}}}, "fastest_reaction_by_r²SCAN+rVV10_at_400_C": {"equation": "MoCl₅ → MoCl₄* + Cl*", "doubts": ["Some of these results are doubtful; see the notes after them."], "sort": "scission of its Mo–Cl bond", "reaction_energy_eV": {"r²SCAN+rVV10": -6.49, "rev-vdW-DF2": -5.87, "optB88-vdW": -5.77, "spread": "0.72 eV (11%)"}, "vibrations": "from the clean face and estimated", "notes_on_the_results": {"doubts": ["No barrier was found on the path to its product, so its rate is an upper limit.", "That nothing hinders its way from the gas is the learned potential's finding alone."]}}}, "fluorinated Al₂O₃": "The cell holds one molecule, so this is the clean surface."}, "comparison": {"about": "These are calculated steps on ideal slabs, and no forecast of whether or where a film grows, even where the methods agree. A rule that we built on such steps called 22 of 50 published cases of selective deposition rightly (44%), where always saying “no selectivity” gets 25. What follows comes from the same states as the rates above. The precursor's uptake is how often an empty site gains it for at least a second. Where the bound molecule stays that long, every collision is assumed to count, less any that a calculated saddle before that state turns back. Otherwise it's the collisions times the chance of its likeliest reaction that leaves its central atom there. It has a range where a product can fall back or carry that atom off, or where the whole molecule, if it ignored its neighbours, would fill most sites but leaves within a second, as the further step that uses that state up takes a second or no time. Where r²SCAN+rVV10 has a by-product leave within that second, its calculated exit is the further step, and gives no range. By our own criterion the inhibitor stays where a lone molecule takes the layer's form within 100 s at 100 Pa, and then can't return to the gas within a second. A form that loses an H to a metal, or an acidic one to a bare metallic nitride's N or a metal's adsorbed O (whose hop to the metal is assumed), stays instead unless it's over 0.2 eV uphill in free energy, with that H adsorbed or gone as H₂ at 0.1 Pa, and always where we lack the H's energy. The layer is then taken to be complete, unless heat removes one of its molecules, or takes one over the top of a scission on a metal (other than a β hydrogen's), within a second, which may only thin it, and the precursor then has no rate. Nor has it where a form that wouldn't last crosses such a top, or loses one of two fragments other than H, sooner than it returns to the gas. Otherwise, where no form stays the surface is taken to be clean, though a few molecules may still break there, and where only another form does, whose layer wasn't calculated, the precursor has no rate. A layer is full by our own cut-off on what a further molecule gains, and a missing molecule's site is as it was before the inhibitor came. Further bonds, cross-links and reactions of a molecule's leftover ligands are left out, and only a few sorts of loss were searched. A form that has given off a by-product is assumed not to return, though on a hydroxylated oxide it might, by taking a neighbouring OH's proton.", "the_inhibitor's_fate": {"Mo(110)": {"note": "These leave out its decomposition, which has no calculated rate.", "r²SCAN+rVV10": ["stays unless it decomposes", "stays unless it decomposes", "stays unless it decomposes"], "rev-vdW-DF2": ["stays unless it decomposes", "stays unless it decomposes", "stays unless it decomposes"], "optB88-vdW": ["stays unless it decomposes", "stays unless it decomposes", "stays unless it decomposes"]}, "fluorinated Al₂O₃": {"r²SCAN+rVV10": ["reacts too slowly to stay", "reacts too slowly to stay", "stays in another form"], "rev-vdW-DF2": ["reacts too slowly to stay", "reacts too slowly to stay", "reacts too slowly to stay"], "optB88-vdW": ["stays", "reacts too slowly to stay", "stays in another form"], "HSE06-D3(BJ)": ["stays", "reacts too slowly to stay", "stays in another form"], "ωB97M-V": ["stays", "reacts too slowly to stay", "stays in another form"]}}, "log10_of_the_precursor's_uptake_on_Mo(110)_over_that_on_fluorinated Al₂O₃": {"without the inhibitor": {"r²SCAN+rVV10": ["0.0 to 1.9", "0.0 to 5.3", "0.0 to 7.4"], "rev-vdW-DF2": ["0.0 to 4.0", "0.0 to 7.0", "0.0 to 8.8"], "optB88-vdW": ["0.0 to 2.1", "0.0 to 5.5", "0.0 to 7.6"], "spread": [2.1, 1.7, 1.4]}}, "at_400_C": {"the inhibitor": "By r²SCAN+rVV10, on Mo(110) the inhibitor stays unless it decomposes, and on fluorinated Al₂O₃ it reacts too slowly to stay. On Mo(110) no rate is given for the layer's loss by heat. On fluorinated Al₂O₃ the inhibitor would react in about 10^3.4 s, so a longer dose or a slightly lower barrier would leave some of it. The film's own surface is like Mo(110), so in this model further doses of the inhibitor would fare on the film as they do there.", "without the inhibitor": "By r²SCAN+rVV10, on Mo(110) the precursor binds by 6.8 eV and stays, and is assumed to be taken up at every collision, which is an upper limit, as any barrier on its way in is left out. On fluorinated Al₂O₃ the precursor is taken up by reacting (MoCl₅ → MoCl₄* + Cl*), at very roughly 10^-1 s⁻¹, or at very roughly 10^4 s⁻¹ if that product, which can fall back, is used up at once. On fluorinated Al₂O₃ the top is approximate, so the rate is rough. On fluorinated Al₂O₃ the precursor also reacts and leaves again (F* + MoCl₅ → Cl* + MoFCl₄ (one of its paths)), at about 10^2 s⁻¹, which doesn't deposit its central atom but changes the face. Its calculated uptake is left undecided between the two by all 3 methods."}}, "run_times": {"about": "Measured hours of all the calculations that this pair draws on, most of which other records share. A card is a GPU.", "programs": ["dft", "dft", "PET-MAD-S 1.6.0", "simple-dftd3 1.7"], "r²SCAN+rVV10": {"core_hours": 1373.47, "card_hours": 0.94}, "rev-vdW-DF2": {"core_hours": 114.38}, "optB88-vdW": {"core_hours": 116.44}, "HSE06-D3(BJ)": {"core_hours": 60.31, "card_hours": 0.01}, "ωB97M-V": {"core_hours": 47.62, "card_hours": 0.01}, "searches, and other runs": {"core_hours": 373.6, "card_hours": 0.29}}}